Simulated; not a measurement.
{"formula": "ZrTiS4", "space_group": "C2/m", "property": "point defect", "of": {"defect": "S vacancy", "site": ["S", "4i", 0.121, 0, 0.7741]}, "method": {"name": "HSE06 supercell at one k-point, with the atoms held where r²SCAN+rVV10 left them after a search in PBEsol, and corrected for its size", "program": "VASP 6.6.1, with our DFT code for the band gap and the permittivities, and pydefect 0.10.1 for the correction", "known_error": "Seven anion vacancies' levels were 0.5 eV from measured ones on average."}, "caution": "Some of these results are doubtful; see the notes after them.", "structure": {"cell": {"a": 13.111, "b": 3.549, "c": 6.15, "beta": 117.79}, "sites": [["Zr", "2a", 0, 0, 0], ["Ti", "2d", 0, 0.5, 0.5], ["S", "4i", 0.121, 0, 0.7741], ["S", "4i", 0.3758, 0, 0.6961]], "relaxed_in": "r²SCAN+rVV10", "starting_structure": "a calculated one from the Alexandria database"}, "values": {"host_band_gap_eV": 1.12, "stable_charges": [2, 1, 0], "further_charges_may_be_stable": true, "transition_levels": [{"charges": "+2/+1", "above_valence_band_eV": 0.8, "below_conduction_band_eV": 0.32}, {"charges": "+1/0", "above_valence_band_eV": null, "below_conduction_band_eV": null}]}, "ground_state": {"method": "r²SCAN+rVV10", "program": "our DFT code", "energy_above_hull_meV_per_atom": 24, "magnetic_order": "none"}, "notes_on_the_results": {"notes": ["Charges from +2 to 0 were calculated, in a supercell of 54 atoms whose images lie 10.6 Å apart. There, at one mean-value k-point, away from Γ, VASP relaxed six defect structures with PBEsol, and then, with r²SCAN+rVV10, the best at each charge that the defect held. A relaxation stops, often at its first step in the second functional, once it is predicted to gain under 4 meV more in the first or 8 meV in the second, and that gain is counted. One that runs out of steps may have up to 50 meV left. The size correction (after Kumagai and Oba) uses a static permittivity of 7 to over 200 by axis. Of two sites it is on the one that is lowest at a charge of +2, by 0.55 eV in PBEsol. Its other charges were started only there, and on another site its levels may differ.", "VASP then ran HSE06 on two of the defect's structures and on the perfect cell, with the atoms held. Those are the states that were stable in r²SCAN or might become so, and the hybrid hasn't tested any other charge. The valence-band top is the perfect cell's highest level, moved by r²SCAN's step from its k-point to the true top, and the gap of 1.1 eV is HSE06's by our DFT code.", "As the Fermi level rises through the gap, the defect's charge goes from +2 to +1, then 0. (+2/+1) lies 0.80 eV above the valence-band top and 0.32 eV below the conduction-band bottom. (+1/0) isn't settled: at a charge of 0, a further electron may well be held like the one before it, but this method can't show by how much. It isn't known whether the defect can turn negative.", "Counting from the valence-band top, the study from r²SCAN+rVV10's energies, in the same gap, has (+2/+1) at 0.93 eV; (+1/0) not settled. That study's energy at a charge of +1 isn't plain r²SCAN's, whose self-interaction tends to spread a carrier. The trapped electron's energy is taken from its orbital, as calculated in the same structure without that carrier.", "At a charge of +2, its 2 nearest Ti (at first 2.45 Å away) move about 0.35 Å outwards, and its nearest Zr (at first 2.55 Å away) moves about 0.35 Å outwards. At a charge of +1, with one unpaired electron and 55% of the atoms' spin on one Ti, its 2 nearest Ti (at first 2.45 Å away) move about 0.4 Å outwards, and its nearest Zr (at first 2.55 Å away) moves about 0.35 Å outwards.", "The remaining notes are on the crystal's structure and ground state.", "At its size, the gap in r²SCAN+rVV10 is typically 20 to 40% too narrow, by our tests, and can be under half the real one."]}, "run_times": {"this_property": ["Our DFT code, r²SCAN single point, 2 runs (6 atoms): 5 s (64 k-points) and 10 s (288 k-points) on 4 vCPUs (AMD EPYC).", "Our DFT code, r²SCAN single point with band energies (6 atoms, 200 k-points, bands at 285 k-points): 7 s on 16 vCPUs (AMD EPYC).", "Our DFT code, r²SCAN single point with band energies, 2 runs (6 atoms): 10 s (200 k-points, bands at 61 k-points) and 10 s (135 k-points, bands at 4 k-points) on 4 vCPUs.", "Our DFT code, HSE06 single point with band energies (6 atoms, 135 k-points, bands at 5 k-points): 54 s on 16 vCPUs (AMD EPYC).", "Our DFT code, r²SCAN DFPT Γ-point phonons, permittivity and Born charges with their ground state (6 atoms, 288 k-points, 1,296-point k-mesh for the density and further k-points of its own for the field's response): 71 s on 16 vCPUs (AMD EPYC).", "Our DFT code, r²SCAN DFPT Γ-point phonons with their ground state (6 atoms, 1,296 k-points): 51 s on 16 vCPUs (Intel Xeon).", "pydefect, finite-size charge corrections, 10 runs: 2 to 6 s each on 4 vCPUs, summing to 29 s.", "Its runs, timed or not, include those on the perfect crystal, and the semilocal search for the defect's structures."]}}